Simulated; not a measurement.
{"formula": "C20H24CoN14O4", "space_group": "P-1", "property": "electric field gradients and quadrupole couplings", "method": {"name": "r²SCAN+rVV10", "program": "dft", "known_error": "In our tests on 74 crystals, none a known magnet or with a U, 83 quadrupole couplings lay typically 10% from the measured ones, but small ones can be far off, and in four salts with nearly degenerate d orbitals Fe's Mössbauer splittings were mostly 1.6 to 3 times too large."}, "notes": ["The gradients are for atoms at rest. Vzz is the tensor's principal value of largest size. A coupling is the size of eQVzz/h, for the isotope's tabulated quadrupole moment Q (Stone, IAEA, INDC(NDS)-0833, 2021). A site's number counts its element's sites in the structure's order.", "The gradients are those of the magnetic state, whose order, uneven filling of the orbitals or slight distortion can give a site a gradient or an asymmetry that the structure's symmetry forbids. Where it makes a site's atoms differ, the largest is given. An NQR line leaves out the hyperfine field of that order, which would split it.", "Our tests had no ²H, and no ¹⁴N in a molecule. Where water or a CH₃, NH₃ or NH₄ group turns, a measured coupling is an average, and can be far smaller.", "The remaining notes are on the crystal's structure and ground state.", "Without a U, the gap in r²SCAN+rVV10 of a compound with moments on an open d shell can be several times too narrow.", "r²SCAN+rVV10 can choose the wrong magnetic order, or give one to a crystal that really has none."], "caution": "Some of these results are doubtful; see the notes after them.", "structure": {"cell": {"a": 7.594, "b": 8.469, "c": 9.864, "alpha": 70.78, "beta": 84.66, "gamma": 77.5}, "sites": [["Co", "1a", 0, 0, 0], ["C", "2i", 0.1007, 0.7754, 0.7928], ["C", "2i", 0.1221, 0.2879, 0.0706], ["C", "2i", 0.2125, 0.4785, 0.1893], ["C", "2i", 0.2382, 0.4696, 0.4427], ["C", "2i", 0.3027, 0.4033, 0.3319], ["C", "2i", 0.3199, 0.4024, 0.5747], ["C", "2i", 0.4486, 0.266, 0.3555], ["C", "2i", 0.4442, 0.7951, 0.2641], ["C", "2i", 0.4684, 0.2672, 0.5977], ["C", "2i", 0.4676, 0.8014, 0.5128], ["O", "2i", 0.0378, 0.1284, 0.5786], ["O", "2i", 0.1318, 0.142, 0.8241], ["N", "2i", -0.006, 0.1964, 0.0915], ["N", "2i", 0.039, 0.673, 0.741], ["N", "2i", 0.1029, 0.3665, 0.1693], ["N", "2i", 0.2505, 0.8953, 0.1016], ["N", "2i", 0.2722, 0.8725, 0.2405], ["N", "2i", 0.4023, 0.8373, 0.0429], ["N", "2i", 0.4726, 0.2267, 0.8569], ["H", "2i", 0.0174, 0.2033, 0.4808], ["H", "2i", 0.0818, 0.88, 0.3751], ["H", "2i", 0.1185, 0.151, 0.7228], ["H", "2i", 0.1246, 0.6015, 0.181], ["H", "2i", 0.1246, 0.5762, 0.4243], ["H", "2i", 0.2132, 0.8341, 0.7447], ["H", "2i", 0.2289, 0.2971, -0.0109], ["H", "2i", 0.2504, 0.1616, 0.8367], ["H", "2i", 0.2712, 0.4575, 0.6591], ["H", "2i", 0.3103, 0.4964, 0.0999], ["H", "2i", 0.3536, 0.9077, 0.4949], ["H", "2i", 0.4949, 0.2115, 0.2698]], "relaxed_in": "r²SCAN+rVV10", "starting_structure": "a measured one from the Crystallography Open Database"}, "values": {"sites": {"Co": {"Vzz_1e21_V_per_m2": -13.1, "asymmetry": 0.77, "Vzz_axis": "at 85° to its shortest bond (to O)", "isotope": "59Co", "quadrupole_coupling_size_MHz": 133, "highest_NQR_line_MHz": 26.7}, "C1": {"Vzz_1e21_V_per_m2": -2.31, "asymmetry": 0.62}, "C2": {"Vzz_1e21_V_per_m2": -2.43, "asymmetry": 0.3}, "C3": {"Vzz_1e21_V_per_m2": 3.75, "asymmetry": 0.29}, "C4": {"Vzz_1e21_V_per_m2": 3.06, "asymmetry": 0.15}, "C5": {"Vzz_1e21_V_per_m2": 2.36, "asymmetry": 0.69}, "C6": {"Vzz_1e21_V_per_m2": 3.12, "asymmetry": 0.15}, "C7": {"Vzz_1e21_V_per_m2": 2.78, "asymmetry": 0.18}, "C8": {"Vzz_1e21_V_per_m2": -1.65, "asymmetry": 0.9}, "C9": {"Vzz_1e21_V_per_m2": 2.34, "asymmetry": 0.63}, "C10": {"Vzz_1e21_V_per_m2": 2.88, "asymmetry": 0.1}, "O1": {"Vzz_1e21_V_per_m2": -14.2, "asymmetry": 0.8, "isotope": "17O", "quadrupole_coupling_size_MHz": 8.76, "highest_NQR_line_MHz": 2.39}, "O2": {"Vzz_1e21_V_per_m2": -13.6, "asymmetry": 0.69, "isotope": "17O", "quadrupole_coupling_size_MHz": 8.43, "highest_NQR_line_MHz": 2.35}, "N1": {"Vzz_1e21_V_per_m2": -5.78, "asymmetry": 0.36, "isotope": "14N", "quadrupole_coupling_size_MHz": 2.85, "highest_NQR_line_MHz": 2.4}, "N2": {"Vzz_1e21_V_per_m2": -8.49, "asymmetry": 0.89, "isotope": "14N", "quadrupole_coupling_size_MHz": 4.2, "highest_NQR_line_MHz": 4.08}, "N3": {"Vzz_1e21_V_per_m2": -5.59, "asymmetry": 0.71, "isotope": "14N", "quadrupole_coupling_size_MHz": 2.76, "highest_NQR_line_MHz": 2.56}, "N4": {"Vzz_1e21_V_per_m2": -6.75, "asymmetry": 0.93, "isotope": "14N", "quadrupole_coupling_size_MHz": 3.34, "highest_NQR_line_MHz": 3.28}, "N5": {"Vzz_1e21_V_per_m2": -7.7, "asymmetry": 0.59, "isotope": "14N", "quadrupole_coupling_size_MHz": 3.8, "highest_NQR_line_MHz": 3.42}, "N6": {"Vzz_1e21_V_per_m2": -8.95, "asymmetry": 0.47, "isotope": "14N", "quadrupole_coupling_size_MHz": 4.42, "highest_NQR_line_MHz": 3.84}, "N7": {"Vzz_1e21_V_per_m2": -7.8, "asymmetry": 0.52, "isotope": "14N", "quadrupole_coupling_size_MHz": 3.85, "highest_NQR_line_MHz": 3.4}, "H1": {"Vzz_1e21_V_per_m2": 4.0, "asymmetry": 0.11, "isotope": "2H", "quadrupole_coupling_size_MHz": 0.277, "highest_NQR_line_MHz": 0.215}, "H2": {"Vzz_1e21_V_per_m2": 3.29, "asymmetry": 0.15, "isotope": "2H", "quadrupole_coupling_size_MHz": 0.228, "highest_NQR_line_MHz": 0.179}, "H3": {"Vzz_1e21_V_per_m2": 2.99, "asymmetry": 0.16, "isotope": "2H", "quadrupole_coupling_size_MHz": 0.207, "highest_NQR_line_MHz": 0.163}, "H4": {"Vzz_1e21_V_per_m2": 2.61, "asymmetry": 0.06, "isotope": "2H", "quadrupole_coupling_size_MHz": 0.18, "highest_NQR_line_MHz": 0.138}, "H5": {"Vzz_1e21_V_per_m2": 2.82, "asymmetry": 0.07, "isotope": "2H", "quadrupole_coupling_size_MHz": 0.195, "highest_NQR_line_MHz": 0.149}, "H6": {"Vzz_1e21_V_per_m2": 2.98, "asymmetry": 0.08, "isotope": "2H", "quadrupole_coupling_size_MHz": 0.206, "highest_NQR_line_MHz": 0.158}, "H7": {"Vzz_1e21_V_per_m2": 2.61, "asymmetry": 0.11, "isotope": "2H", "quadrupole_coupling_size_MHz": 0.18, "highest_NQR_line_MHz": 0.14}, "H8": {"Vzz_1e21_V_per_m2": 3.6, "asymmetry": 0.14, "isotope": "2H", "quadrupole_coupling_size_MHz": 0.249, "highest_NQR_line_MHz": 0.195}, "H9": {"Vzz_1e21_V_per_m2": 2.81, "asymmetry": 0.05, "isotope": "2H", "quadrupole_coupling_size_MHz": 0.194, "highest_NQR_line_MHz": 0.148}, "H10": {"Vzz_1e21_V_per_m2": 2.7, "asymmetry": 0.07, "isotope": "2H", "quadrupole_coupling_size_MHz": 0.186, "highest_NQR_line_MHz": 0.143}, "H11": {"Vzz_1e21_V_per_m2": 2.81, "asymmetry": 0.06, "isotope": "2H", "quadrupole_coupling_size_MHz": 0.194, "highest_NQR_line_MHz": 0.149}, "H12": {"Vzz_1e21_V_per_m2": 2.8, "asymmetry": 0.08, "isotope": "2H", "quadrupole_coupling_size_MHz": 0.193, "highest_NQR_line_MHz": 0.149}}}, "ground_state": {"method": "r²SCAN+rVV10", "program": "dft", "energy_above_hull_meV_per_atom": 216, "magnetic_order": "ferromagnetic", "kind_of_order_is_decided_in_this_method": false}, "notes_on_the_results": {"notes": ["By Löwdin's projections, Co's d orbitals hold 7.26 electrons, and dxy + dx²−y² − (dxz + dyz)/2 − dz² is −0.44, with z along the axis of Vzz. These counts move charge from anions to cations, so they compare only between sites with like neighbours, and to about 0.03 electron. A positive imbalance makes Vzz more positive, but uneven p orbitals, which aren't counted, often outweigh it.", "Where the asymmetry is near 1, Vzz's sign and axis say little.", "The remaining notes are on the crystal's structure and ground state.", "Its volume ends 6% smaller than in the measured structure from which it began. The calculation leaves out thermal and zero-point expansion.", "The magnetic order is undecided, since the lowest states are too close to rank with confidence. The spins lie 7.6 Å or more apart and hardly couple, so they would be paramagnetic at all but the lowest temperatures."]}, "run_times": {"this_property": ["r²SCAN+rVV10 single point with electric field gradients (63 atoms, 90 k-points, spin-polarised): 2.8 min on 16 vCPUs (AMD EPYC).", "r²SCAN+rVV10 single point (63 atoms, 90 k-points, spin-polarised): 2.6 min on 16 vCPUs (AMD EPYC).", "Together these used 87 vCPU-minutes."]}}